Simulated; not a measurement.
{"formula": "MgCdBr4", "space_group": "R-3m", "property": "band gap", "method": {"name": "HSE06, without phonons or spin–orbit coupling, but for the values that name the coupling", "program": "dft"}, "notes": ["The change that spin–orbit coupling makes to the gap is from HSE06 made self-consistent with it.", "Coordinates of k are in the reciprocal axes of the conventional cell."], "structure": {"cell": {"a": 3.902, "c": 37.805}, "sites": [["Mg", "3a", 0, 0, 0], ["Cd", "3b", 0, 0, 0.5], ["Br", "6c", 0, 0, 0.1242], ["Br", "6c", 0, 0, 0.2944]], "relaxed_in": "r²SCAN+rVV10", "starting_structure": "a calculated one, made by putting other elements into a structure from the Materials Project or the Crystallography Open Database and relaxing it with the learned potential PET-OMat"}, "values": {"band_gap_eV": 4.51, "gap_type": "direct", "valence_top_at": "Γ", "conduction_bottom_at": "Γ", "least_direct_gap_eV": 4.51, "band_gap_with_spin_orbit_eV": 4.33, "least_direct_gap_with_spin_orbit_eV": 4.33}, "ground_state": {"method": "r²SCAN+rVV10", "program": "dft", "energy_above_hull_meV_per_atom": 5, "band_gap_eV": 3.9, "magnetic_order": "none"}, "notes_on_the_results": {"notes": ["The valence bands are as high at the zone-boundary point k = (0, 0, 1.5), to within 0.01 eV."], "on_the_method": {"known_error": "In our tests on ten ionic halides to which it gave 4 to 6 eV, HSE06 was 1.1 to 2.6 eV narrower than the measured band gap."}}, "run_times": {"this_property": ["HSE06 single point with band energies (6 atoms, 49 k-points, bands at 3 k-points): 7 s on 16 vCPUs (AMD EPYC).", "r²SCAN+SOC single point with band energies (6 atoms, 49 k-points, with a search for the band edges over many further k-points): 6 s on 16 vCPUs (AMD EPYC).", "HSE06+SOC single point with band energies (6 atoms, 49 k-points, bands at 1 k-point): 44 s on 16 vCPUs (AMD EPYC).", "r²SCAN single point, 2 runs (6 atoms): 4 s (100 k-points) and 8 s (256 k-points) on 4 vCPUs (AMD EPYC).", "r²SCAN single point with band energies, 2 runs (6 atoms, 100 k-points): 7 s (bands at 13 k-points) and 8 s (bands at 59 k-points) on 4 vCPUs (AMD EPYC).", "Together these used 17 vCPU-minutes."]}}